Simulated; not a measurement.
{"formula": "CsPbHoCl6", "space_group": "P312", "property": "electric field gradients and quadrupole couplings", "method": {"name": "r²SCAN+rVV10", "program": "our DFT code", "known_error": "In our tests on 74 crystals, 83 quadrupole couplings of various elements lay typically 10% from the measured ones, and within 25% four times in five, though small ones can be far off."}, "notes": ["The gradients are for atoms at rest. Vzz is the tensor's principal value of largest size. A coupling is the size of eQVzz/h, for the isotope's tabulated quadrupole moment Q (Stone, IAEA, INDC(NDS)-0833, 2021).", "Spin–orbit coupling is left out, which can move the gradients at and beside Pb. In our tests it moved some heavy elements' by next to nothing, and Bi's in Bi₂Se₃ by over half.", "We haven't compared a gradient at Pb with measurement, so the known error doesn't cover it.", "Any hyperfine field from the 4f moments of Ho is left out.", "The remaining notes are on the crystal's structure and ground state.", "Ho is calculated as trivalent, with its 4f electrons held in the core, so their moment and levels are left out. Its PAW file is pslibrary's, regenerated with an added f projector that was set by agreement with VASP.", "The gap in r²SCAN+rVV10 is usually too narrow, but the 4f levels that are left out, above all Pr's and Tb's, can really lie inside a wide gap, and make the real one narrower still.", "With spin–orbit coupling a gap in r²SCAN+rVV10 is usually too narrow, so it needn't be nearer the real one than the gap without.", "The ground state's values with spin–orbit coupling are our DFT code's without it, plus the changes that VASP finds in r²SCAN, since our DFT code can't add it with our PAW files that hold 4f electrons in the core."], "caution": "The crystal's structure or ground state is in some doubt; see the notes after the results.", "values": {"sites": {"Cs": {"Vzz_1e21_V_per_m2": -0.79, "asymmetry": 0.0, "isotope": "133Cs", "quadrupole_coupling_size_MHz": 0.065, "highest_NQR_line_MHz": 0.014}, "Pb": {"Vzz_1e21_V_per_m2": 4.15, "asymmetry": 0.0}, "Ho": {"Vzz_1e21_V_per_m2": null}, "Cl": {"Vzz_1e21_V_per_m2": -3.93, "asymmetry": 0.66, "Vzz_axis": "at 89° to its shortest bond (to Ho)", "isotope": "35Cl", "quadrupole_coupling_size_MHz": 7.77, "highest_NQR_line_MHz": 4.16}}}, "structure": {"cell": {"a": 7.29, "c": 7.123}, "sites": [["Cs", "1a", 0, 0, 0], ["Pb", "1d", "1/3", "2/3", 0.5], ["Ho", "1f", "2/3", "1/3", 0.5], ["Cl", "6l", 0.3922, 0.0263, 0.7161]], "relaxed_in": "r²SCAN+rVV10", "starting_structure": "a calculated one from the Alexandria database"}, "ground_state": {"method": "r²SCAN+rVV10", "program": "our DFT code", "energy_above_hull_meV_per_atom": 59, "magnetic_order_without_4f_moments": "none"}, "notes_on_the_results": {"notes": ["In 10²¹ V/m², Vzz comes out as −1.21 (asymmetry 0.00) at Ho. That isn't given as a value, since the 4f electrons are frozen as a round shell, which leaves out their own gradient.", "By Löwdin's projections, Cl's p orbital along the axis of Vzz holds 1.89 electrons, and the two across it 1.79 each on average. These counts move charge from anions to cations, so they compare only between sites with like neighbours, and to about 0.03 electron. In our tests an imbalance of under 0.2 electron followed the gradient poorly.", "The remaining notes are on the crystal's structure and ground state.", "The ground state's band edges weren't searched for again with spin–orbit coupling, so its gap with that may be too wide."]}, "run_times": {"this_property": ["Our DFT code, r²SCAN+rVV10 single point with electric field gradients (9 atoms, 150 k-points): 41 s on 4 vCPUs (Intel Xeon).", "Our DFT code, r²SCAN+rVV10 single point (9 atoms, 150 k-points): 41 s on 4 vCPUs (Intel Xeon).", "Together these used 5.5 vCPU-minutes."]}}